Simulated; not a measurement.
{"formula": "ScIn2F5", "space_group": "C2/c", "property": "refractive index and optical absorption", "method": {"name": "r²SCAN by independent particles, moved to HSE06's gap, without excitons, local fields, phonons or spin–orbit coupling", "program": "dft", "known_error": "In our tests on 54 crystals with direct gaps over 1.2 eV, it missed the refractive index measured below the gap by 3% on average, while Abbe numbers were about a quarter too high, and absorption near the edge was often only half the measured."}, "notes": ["The onsets share the error of HSE06's gap. In our tests on 31 oxides and halides of Zn, Cd, Ga, In, Ge, Sn or Sb, HSE06's gap was nearly always narrower than the measured one, by 0.55 eV on average.", "Coordinates of k are in the reciprocal axes of the conventional cell.", "The remaining notes are on the crystal's structure and ground state.", "The gap of a halide in r²SCAN is typically 25 to 35% too narrow, by our tests."], "structure": {"cell": {"a": 14.3, "b": 5.981, "c": 8.263, "beta": 124.32}, "sites": [["Sc", "4a", 0, 0, 0], ["In", "8f", 0.1914, 0.4986, 0.3573], ["F", "4e", 0, 0.0135, 0.25], ["F", "8f", 0.0907, 0.2813, 0.0781], ["F", "8f", 0.1464, 0.1755, 0.6461]], "relaxed_in": "r²SCAN", "starting_structure": "a calculated one from the Alexandria database"}, "values": {"refractive_index_at_long_wavelengths": 1.92, "electronic_permittivity": 3.7, "refractive_index_at_589_nm": 2.04, "refractive_index_at_589_nm_by_polarisation": {"at 24° from c": 1.87, "at 58° from a": 1.96, "along b": 2.27}, "birefringence_at_long_wavelengths": 0.274, "birefringence_at_589_nm": 0.399, "abbe_number": 9.5, "onset_of_direct_absorption_at_1_per_μm_eV": 3.4, "onset_above_band_gap_eV": 0.64, "onset_of_direct_absorption_at_10_per_μm_eV": 3.48, "direct_absorption_at_589_nm_per_μm": 0, "efficiency_of_an_ideal_solar_cell_0.5_μm_thick_by_direct_absorption_percent": 1.4}, "ground_state": {"method": "r²SCAN", "program": "dft", "energy_above_hull_meV_per_atom": 55, "magnetic_order": "none"}, "notes_on_the_results": {"notes": ["Every transition is moved up by 0.47 eV, which makes the least direct gap 3.18 eV, as in HSE06. The band gap in HSE06 is 2.76 eV, and without phonons nothing is absorbed between the two.", "The transition across r²SCAN's least direct gap, at a point near k = (1, 0.2, 0), is forbidden or nearly so: its Kane energy 2|p|²/m is under 0.01 eV. The first transition at that point whose mean Kane energy is 1 eV or more lies 0.30 eV higher.", "Some polarisation reaches 1 per μm at 3.39 eV, and at 3.78 eV all of them do, a spread of 0.39 eV. The first polarisation lies along b and the last at 17° from c, 90° apart.", "Up to 10 eV, the mean ε₂, smoothed, has peaks of 4.6 at 4.0 eV, 5.6 at 5.0 eV and 3.3 at 8.7 eV.", "Sunlight (AM1.5G) offers 3.4 mA/cm² above the band gap of 2.76 eV, of which a film 500 nm thick on a mirror, with no reflection at its front, absorbs 0.6 by direct transitions. With only the radiative loss of a perfect absorber with that gap, a film's efficiency would be 1.4%. With so indirect a gap a real film also absorbs with a phonon's help, as silicon does, and could be far more efficient."]}, "run_times": {"this_property": ["HSE06 single point with band energies (16 atoms, 36 k-points, bands at 4 k-points): 29 s on 16 vCPUs (AMD EPYC).", "r²SCAN single point with independent-particle optics, 2 runs (16 atoms, 72 k-points): 27 s (1 k-point for the optics, 39 empty bands) and 11 min (68 empty bands) on 4 vCPUs (AMD EPYC).", "Together these used 54 vCPU-minutes."]}}